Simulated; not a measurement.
{"material": "amorphous Ho₀.₈Sn₀.₂O₁.₆ on 4H-SiC", "family": "amorphous insulators on GaN and silicon carbide", "design": {"channel": "4H-SiC", "host": "Ho", "guest": "Sn", "share": 0.2, "nitrogen": 0}, "what": "one cell of amorphous Ho₀.₈Sn₀.₂O₁.₆", "formula": "Ho32Sn8O64", "method": "Quenched from the melt with the learned potential PET-MAD, which also gave the vibrations, and relaxed with its cell in r²SCAN (our DFT code). The gap with vibrations is from one snapshot, so its difference from the gap at rest is noisy. A gap is at Γ. It passes over one filled level for every 20 anions, and up to as many empty ones that are spread over fewer than ten atoms. The optical permittivity is from r²SCAN in VASP.", "check_against_measurements": {"summary": "Barriers for holes were compared with 18 photoemission values from three groups, mostly of simple oxides on GaN. A change of insulator within one group's values was 0.63 eV off, against 1.03 eV for predicting no change, but among the metal oxides alone it was hardly better than predicting no change. Barriers for electrons failed the same check (1.6 eV off, no better than no change), and oxynitrides, the interface's own dipole and the other properties are unchecked.", "properties": {"barrier for holes": {"bar": "missed, with an error in a change of 0.63 eV, where 0.5 was allowed and predicting no change gives 1.03", "least_change_taken_as_resolved": "0.65 eV"}}, "failed": {"barrier for electrons": "an error in a change of 1.63 eV, against a bar of 0.50 and 1.60 for predicting no change"}}, "known_limit": "Against 12 measured cases on GaN and SiC, ten of this method's conduction edges were within about 0.8 eV, as often high as low. MgO's was about 3 eV too low, and that of an oxide of Al and Ti 1.5 eV too high. So a change in the barrier for electrons between insulators was no better than predicting none. Where our DFT code holds a lanthanide's 4f shell in the core, it uses pslibrary's PAW files with an added f projector. That projector was set by agreement with VASP, so a repeat in VASP isn't wholly independent.", "caveats": ["The learned potential treated Ho as Y. DFT has Ho with its 4f shell in the core, so the edges leave out any 4f levels.", "By our own rule, a cell is partly crystallised if its cations' strongest Bragg peak is over half a perfect crystal's. Glassy ones have 0.15 to 0.4 of it, and some lie between.", "The hybrid's gaps of these glasses can miss those of real films by about 2 eV either way. Silica's is 9.9 eV against a measured 8.9 (Afanas'ev and Stesmans, 2000), and MgO's barriers on GaN are 2.3 eV for holes and 0.1 for electrons, against a measured 1.2 and 2.8 (Supardan and colleagues, 2019)."], "quench_ps": 13.8, "partly_crystallised": false, "density_g_cm3": 8.301, "optical_permittivity_zz": 3.878, "gap_ev": {"r2scan": 3.236, "hse06": 4.23, "dielectric_dependent_pbe0": 5.041, "dielectric_dependent_pbe0_with_vibrations": 4.652}, "cations": {"Ho": {"anions_around": 6.531, "median_bond_angstrom": 2.283}, "Sn": {"anions_around": 5.625, "median_bond_angstrom": 2.075}}, "largest_force_left_ev_angstrom": 0.018, "structure_from_learned_potential": {"lattice_angstrom": [[11.497, 0.0, 0.0], [0.0, 11.497, 0.0], [0.0, 0.0, 11.497]], "sites_fractional": [["O", 0.2378, 0.9807, 0.1638], ["O", 0.7688, 0.8953, 0.2891], ["Ho", 0.8143, 0.2707, 0.5285], ["O", 0.427, 0.3272, 0.5306], ["Ho", 0.2574, 0.3584, 0.6181], ["Sn", 0.3915, 0.684, 0.2526], ["O", 0.4264, 0.3132, 0.0543], ["O", 0.1524, 0.5002, 0.5011], ["Sn", 0.9013, 0.8057, 0.2203], ["O", 0.6802, 0.3579, 0.308], ["O", 0.9979, 0.9577, 0.4366], ["Sn", 0.4621, 0.6719, 0.7457], ["Ho", 0.8429, 0.064, 0.7463], ["O", 0.7297, 0.5834, 0.0322], ["O", 0.4998, 0.1387, 0.834], ["Ho", 0.1672, 0.9184, 0.325], ["Ho", 0.1387, 0.1338, 0.129], ["O", 0.9561, 0.961, 0.1483], ["Ho", 0.5488, 0.44, 0.4214], ["O", 0.9535, 0.1859, 0.6489], ["Ho", 0.0344, 0.5719, 0.631], ["Sn", 0.6617, 0.0199, 0.5327], ["Ho", 0.8076, 0.1776, 0.0073], ["Ho", 0.7245, 0.7849, 0.7262], ["O", 0.2796, 0.7456, 0.1329], ["Ho", 0.4106, 0.9186, 0.519], ["O", 0.9553, 0.2181, 0.1279], ["O", 0.902, 0.4328, 0.6192], ["Sn", 0.332, 0.4261, 0.163], ["O", 0.1944, 0.313, 0.1887], ["O", 0.958, 0.0819, 0.8999], ["Sn", 0.9685, 0.8507, 0.5659], ["O", 0.924, 0.4499, 0.9328], ["Ho", 0.3745, 0.1869, 0.4003], ["O", 0.092, 0.0999, 0.303], ["O", 0.9755, 0.7321, 0.0671], ["Ho", 0.7455, 0.544, 0.6015], ["Ho", 0.1347, 0.0962, 0.8175], ["O", 0.3384, 0.5585, 0.6691], ["O", 0.5424, 0.7693, 0.2049], ["O", 0.0834, 0.6526, 0.8103], ["Ho", 0.7059, 0.4405, 0.9017], ["Ho", 0.0937, 0.3814, 0.3536], ["O", 0.7969, 0.6714, 0.2435], ["Ho", 0.0468, 0.3755, 0.0551], ["O", 0.9895, 0.4844, 0.2098], ["O", 0.8654, 0.8178, 0.8474], ["Ho", 0.971, 0.3312, 0.7801], ["O", 0.585, 0.9373, 0.6872], ["O", 0.3558, 0.7872, 0.6411], ["O", 0.7915, 0.2747, 0.8371], ["O", 0.595, 0.6721, 0.6301], ["Ho", 0.9765, 0.9059, 0.9667], ["Ho", 0.581, 0.2579, 0.1851], ["O", 0.7711, 0.5918, 0.787], ["O", 0.582, 0.8988, 0.431], ["O", 0.4515, 0.5574, 0.1366], ["O", 0.2664, 0.0238, 0.4592], ["O", 0.5259, 0.5519, 0.868], ["Ho", 0.8902, 0.097, 0.2869], ["O", 0.2057, 0.179, 0.6697], ["O", 0.1568, 0.9101, 0.904], ["O", 0.4998, 0.9484, 0.023], ["Ho", 0.7885, 0.4856, 0.2068], ["Ho", 0.5643, 0.6681, 0.0185], ["O", 0.5733, 0.7896, 0.8587], ["O", 0.8048, 0.926, 0.6073], ["O", 0.2065, 0.27, 0.4514], ["O", 0.3306, 0.7139, 0.8653], ["O", 0.9565, 0.2604, 0.405], ["Ho", 0.1211, 0.6385, 0.1656], ["O", 0.2564, 0.5511, 0.2818], ["Ho", 0.3115, 0.8976, 0.0206], ["Ho", 0.9057, 0.6384, 0.9119], ["O", 0.0515, 0.9487, 0.6882], ["Ho", 0.5971, 0.9693, 0.2122], ["O", 0.7117, 0.3432, 0.0653], ["Ho", 0.6566, 0.7287, 0.3641], ["O", 0.7065, 0.5577, 0.4176], ["O", 0.8769, 0.7023, 0.591], ["O", 0.7035, 0.1501, 0.6459], ["Ho", 0.5349, 0.2441, 0.6626], ["O", 0.7272, 0.0249, 0.9], ["O", 0.3214, 0.7975, 0.379], ["Ho", 0.2844, 0.6431, 0.4988], ["O", 0.4314, 0.3499, 0.2885], ["O", 0.1086, 0.2634, 0.9156], ["O", 0.2083, 0.4972, 0.0397], ["O", 0.0516, 0.7598, 0.296], ["Sn", 0.3738, 0.2296, 0.9146], ["O", 0.1188, 0.7427, 0.5706], ["O", 0.7132, 0.1102, 0.1586], ["Ho", 0.0955, 0.126, 0.5119], ["O", 0.7544, 0.115, 0.4221], ["O", 0.4677, 0.6176, 0.398], ["Ho", 0.1872, 0.7992, 0.7496], ["O", 0.4966, 0.1007, 0.5336], ["O", 0.2753, 0.0982, 0.9581], ["O", 0.6518, 0.3792, 0.5861], ["Sn", 0.5685, 0.9752, 0.8637], ["O", 0.3674, 0.3469, 0.7917], ["O", 0.1266, 0.4385, 0.7378], ["Ho", 0.2534, 0.5263, 0.8523], ["O", 0.4877, 0.1068, 0.2667]]}, "structure_after_r2scan": {"lattice_angstrom": [[10.92, 0.128, -0.143], [0.128, 11.62, 0.094], [-0.143, 0.094, 11.435]], "sites_fractional": [["O", 0.2554, 0.9856, 0.1536], ["O", 0.7739, 0.8998, 0.2864], ["Ho", 0.8026, 0.2823, 0.4949], ["O", 0.4279, 0.322, 0.5381], ["Ho", 0.255, 0.3493, 0.6224], ["Sn", 0.3942, 0.677, 0.2713], ["O", 0.43, 0.3087, 0.0593], ["O", 0.1501, 0.5008, 0.512], ["Sn", 0.9133, 0.8131, 0.2188], ["O", 0.6888, 0.3524, 0.3221], ["O", 0.9986, 0.9502, 0.4237], ["Sn", 0.4537, 0.6856, 0.7589], ["Ho", 0.8565, 0.0628, 0.7209], ["O", 0.7256, 0.5963, 0.0407], ["O", 0.5608, 0.1562, 0.889], ["Ho", 0.1781, 0.9218, 0.3167], ["Ho", 0.1429, 0.136, 0.1319], ["O", 0.9662, 0.9653, 0.1443], ["Ho", 0.537, 0.4359, 0.4231], ["O", 0.9457, 0.1964, 0.6235], ["Ho", 0.0317, 0.5616, 0.6441], ["Sn", 0.6567, 0.0309, 0.5192], ["Ho", 0.7811, 0.187, 0.9841], ["Ho", 0.7203, 0.7931, 0.7246], ["O", 0.2921, 0.7401, 0.1349], ["Ho", 0.4099, 0.9192, 0.5372], ["O", 0.9511, 0.2106, 0.1025], ["O", 0.8939, 0.4363, 0.6122], ["Sn", 0.3327, 0.422, 0.164], ["O", 0.188, 0.3135, 0.1942], ["O", 0.9638, 0.1267, 0.871], ["Sn", 0.9602, 0.8494, 0.5551], ["O", 0.9179, 0.4434, 0.9217], ["Ho", 0.373, 0.1853, 0.4071], ["O", 0.0943, 0.1004, 0.3027], ["O", 0.9665, 0.7489, 0.0578], ["Ho", 0.7295, 0.5503, 0.6014], ["Ho", 0.1551, 0.0865, 0.8117], ["O", 0.3317, 0.5659, 0.6831], ["O", 0.5517, 0.7587, 0.2292], ["O", 0.0887, 0.6307, 0.8229], ["Ho", 0.6859, 0.457, 0.9117], ["Ho", 0.0965, 0.3953, 0.3521], ["O", 0.8219, 0.6754, 0.2625], ["Ho", 0.0388, 0.3725, 0.0553], ["O", 0.9825, 0.4863, 0.1907], ["O", 0.8992, 0.8046, 0.8198], ["Ho", 0.9416, 0.3265, 0.7643], ["O", 0.5772, 0.9457, 0.6983], ["O", 0.3346, 0.7946, 0.6568], ["O", 0.7482, 0.3004, 0.8199], ["O", 0.5814, 0.6858, 0.6329], ["Ho", 0.9442, 0.9243, 0.9578], ["Ho", 0.5869, 0.2549, 0.1943], ["O", 0.7646, 0.5985, 0.7865], ["O", 0.5783, 0.9022, 0.4318], ["O", 0.4629, 0.5501, 0.1572], ["O", 0.2659, 0.0227, 0.4592], ["O", 0.5031, 0.559, 0.8854], ["Ho", 0.8869, 0.1018, 0.2681], ["O", 0.207, 0.1735, 0.6627], ["O", 0.1373, 0.9182, 0.9117], ["O", 0.5195, 0.9139, 0.0372], ["Ho", 0.7771, 0.4986, 0.2164], ["Ho", 0.5508, 0.6854, 0.0349], ["O", 0.5748, 0.7871, 0.8621], ["O", 0.7961, 0.928, 0.5965], ["O", 0.1999, 0.2729, 0.4529], ["O", 0.3201, 0.7246, 0.8827], ["O", 0.9517, 0.2719, 0.3785], ["Ho", 0.1233, 0.639, 0.1525], ["O", 0.2439, 0.5418, 0.2765], ["Ho", 0.3132, 0.8868, 0.0128], ["Ho", 0.9055, 0.6352, 0.9147], ["O", 0.0427, 0.9594, 0.677], ["Ho", 0.5916, 0.9657, 0.2167], ["O", 0.7102, 0.3501, 0.0699], ["Ho", 0.6864, 0.7403, 0.3825], ["O", 0.6957, 0.5577, 0.4099], ["O", 0.8466, 0.71, 0.5625], ["O", 0.7102, 0.1547, 0.6294], ["Ho", 0.5515, 0.2551, 0.6797], ["O", 0.7536, 0.0004, 0.8908], ["O", 0.324, 0.7979, 0.3912], ["Ho", 0.276, 0.6507, 0.5161], ["O", 0.4296, 0.3406, 0.2939], ["O", 0.2024, 0.2123, 0.9537], ["O", 0.2056, 0.4914, 0.0376], ["O", 0.0736, 0.7594, 0.2882], ["Sn", 0.3858, 0.2129, 0.9218], ["O", 0.0996, 0.7353, 0.5881], ["O", 0.7091, 0.1062, 0.1434], ["Ho", 0.091, 0.1261, 0.5023], ["O", 0.7492, 0.1194, 0.4034], ["O", 0.4415, 0.5996, 0.4228], ["Ho", 0.1609, 0.7939, 0.768], ["O", 0.4899, 0.1021, 0.5436], ["O", 0.3599, 0.0363, 0.8778], ["O", 0.6478, 0.3863, 0.5839], ["Sn", 0.562, 0.9778, 0.8731], ["O", 0.3865, 0.3289, 0.7914], ["O", 0.1214, 0.4173, 0.7535], ["Ho", 0.2652, 0.5164, 0.8569], ["O", 0.4882, 0.1081, 0.2724]]}, "run_times": ["r²SCAN and HSE06 on the channel's crystal in our DFT code (8 atoms): 8 s on 16 vCPUs (Intel Xeon).", "melt, quench and vibrations of the glass with PET-MAD, 6 runs (104 atoms): 1,401 to 1,928 s each on 4 vCPUs (AMD EPYC).", "r²SCAN relaxation of the glass in our DFT code, 6 runs (104 atoms): 164 to 677 s each on 16 vCPUs (AMD EPYC, Intel Xeon).", "levels of the glass in our DFT code, once with HSE06 and twice with dielectric-dependent PBE0, 6 runs (104 atoms): 376 to 603 s each on 16 vCPUs (Intel Xeon).", "melt and quench of the insulator on the channel with PET-MAD, 10 runs (271 atoms): 917 to 2,056 s each on 16 vCPUs (AMD EPYC).", "r²SCAN relaxation of the stack in our DFT code, 10 runs (367 atoms): 261 to 709 s each on 16 vCPUs (AMD EPYC, Intel Xeon)."]}